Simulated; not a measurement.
{"fragment": "SiH3CH3", "formula": "SiCH6", "covered_by": "F*, 16 in the cell, or 10.1 a nm²", "face": "MnP-type RhSi(011)", "about": "Part of a network of reactions for the thermal atomic layer deposition of RhSi on itself. The slab was cut from the crystal at rev-vdW-DF2's lattice (a = 5.570, b = 3.107, c = 6.393 Å), and is 7.0 Å thick, with its lowest 50% of atoms held and Si outermost. In rev-vdW-DF2 it had the lowest surface energy of 38 endings of 9 low-index faces that aren't polar, each in its smallest cell, at chemical potentials midway between those of the film's equilibria with its two neighbouring solids. In rev-vdW-DF2's tests of this slab with Cl, CO and an adatom, a finer k-mesh than the energies' moved an energy of adsorption by up to 0.02 eV (1.2%), and more held layers by 0.05 eV (3.8%), where the percentages are of those energies' mean size. The film is taken to be this form of the crystal, though it may grow in another, or be amorphous.", "method": "Plane-wave PAW DFT in our DFT code. rev-vdW-DF2 made the structures and vibrations, from starts that learned potentials proposed, and r²SCAN+rVV10, optB88-vdW and RPBE are single points on those structures. optB88-vdW is close kin to rev-vdW-DF2, so their agreement shows little. RPBE has no dispersion, so it binds large fragments too weakly, to the slab and to each other. A star marks what is adsorbed. Energies are electronic, with no zero-point energy unless they say so. PET-MAD ran with D3 dispersion. The slab is Rh48Si48, with its lowest 48 atoms held, in a cell of 1.58 nm² by 25 Å, with a dipole correction. Its k-mesh is 2×2 shifted for structures and 2×2 shifted for energies, which are extrapolated from a Gaussian smearing of 0.2 eV. Each energy had a search for lower electronic states. rev-vdW-DF2's also tested for a magnet, and the other methods have spin only where it found one. In a bond or a structure the slab's atoms are marked (s) and the layer's (l), and z is from the slab's highest atom under the layer alone. Atoms count as bonded within 1.22 times the sum of their covalent radii plus 0.1 Å, and hollows of different stacking aren't told apart. Wavenumbers are with the slab held still, so by the reduced mass the stretch of a bond to one of its atoms is too low, by up to about half where that atom is much the lighter. The layer is held still too, so the stretch of a heavy atom's bond to one of its light atoms can be several times too low. The layer's copies are spectators, and whatever the equation names is added to them. Every structure has that same count, which stay whole on the slab but are arranged anew, and its energy is taken against the layer alone, as its own search arranged it, which needn't be the lowest way. What is added can squeeze the spectators into the rest of a small cell, which can cost more than on a wide face at this coverage. Only a metal atom that is added, bare or in a complex, may bond to spectators, and not if one of its ligands is their like. Any other bond to one counts as another species, and so as another step. Whether such a layer would form, or last at a process's temperature, isn't tested here.", "the_layer_alone_in_rev-vdW-DF2": {"copies_by_their_bonds": {"F to 1 Si": 13, "F to 1 Rh and 1 Si": 3}, "it_rebuilds_the_face": "It moves atoms of the slab by up to about 1.8 Å."}, "known_errors": ["Against 9 binding energies of H, O and small molecules on Ru, Rh and Ir, derived from measurements, the mean absolute error was 0.33 eV (29% of the mean size) in rev-vdW-DF2, 0.49 (43%) in r²SCAN+rVV10, 0.33 (29%) in optB88-vdW and 0.29 (25%) in RPBE. In rev-vdW-DF2, all of them were too strong. RPBE's error is mostly that of NH₃ and two alkanes, which it binds too weakly or not at all. In rev-vdW-DF2, 7 differences between them of over 0.2 eV (0.61 on average) were 25% off, and 100% had the right sign. So rev-vdW-DF2 missed our pass mark (0.2 eV and 25%, with differences under 50% off and 85% right in sign). Trends between faces are barely tested. No measured case had a halogen, a precursor or a large ligand, or was on Mo or a compound.", "That check is of clean faces. Among spectators only two values were checked, water's binding among O on Ru and CO's barrier to burning among O on Rh (with 0.44 of a layer, against the measured 0.5), and the mean absolute error was 0.18 eV (20% of the mean size) in rev-vdW-DF2, 0.33 (37%) in r²SCAN+rVV10, 0.18 (21%) in optB88-vdW and 0.27 (30%) in RPBE. These are too few for a pass.", "A lower arrangement may exist. A fragment that is no step's reactant has seldom had such a start.", "Of 161 random states and tops on covered faces, a search twice as long from another seed found one lower by over 0.1 eV for 29 (18%), by 1.12 eV at most, and only a higher one for 25. It found one for 1 of the 2 that had none.", "In 14 random cases with no spin in the narrower cells, VASP's r²SCAN+rVV10 gave the saddles' heights over their two ends within 0.008 eV of this program's on average (1.0% of their mean size), and 0.04 eV at worst."], "search": "The learned potential PET-MAD relaxed 112 starts, and then 64 changes to the lowest. The starts brought the free molecule down onto the layer or into a hole in it, or took its poses from the clean face, so a lower form may lie behind a barrier. Some were set aside, as one of the slab's atoms left its site (6 starts); it broke up (2 starts); a spectator rose out of contact with the slab (1 start); it bonded to a spectator (1 start). Another learned potential relaxed the lowest again. DFT relaxed 7 of the proposed structures. The given state is from one that was taken from the path of a step.", "reaction": "SiH3CH3(g) → SiH3CH3*", "its_energy_eV": {"covered": {"rev-vdW-DF2": -0.7, "r²SCAN+rVV10": -0.78, "optB88-vdW": -0.79, "RPBE": 0.12, "range": "0.91 eV, 152% of their mean size (0.09 eV without RPBE)", "signs": "differ, but only by RPBE's"}, "clean": {"rev-vdW-DF2": -0.5, "r²SCAN+rVV10": -0.58, "optB88-vdW": -0.47, "RPBE": 0.17}}, "rise_from_the_clean_face_eV": {"rev-vdW-DF2": -0.21, "r²SCAN+rVV10": -0.19, "optB88-vdW": -0.33, "RPBE": -0.04, "range": "0.29 eV, 151% of their mean size (0.14 eV without RPBE)", "signs": "agree"}, "in_rev-vdW-DF2": {"bonded": "H to 1 Rh", "bonded_on_the_clean_face": "Si to 1 Rh; H to 1 Rh", "bonds_to_the_slab_Å": {"H7–Rh(s)": [1.86]}, "own_bonds_Å": {"C1–H2": 1.1, "C1–H3": 1.1, "C1–H4": 1.1, "C1–Si5": 1.86, "Si5–H6": 1.48, "Si5–H7": 1.59, "Si5–H8": 1.48}, "bader_charge_e": 0.21, "bader_charges_e": {"C1": -0.75, "H2": 0.04, "H3": 0.06, "H4": 0.04, "Si5": 2.63, "H6": -0.62, "H7": -0.55, "H8": -0.63}, "work_function_eV": {"the_layer_alone": 6.76, "with_it": 6.26}, "wavenumbers_cm-1": "72 92 107 125 133 169 341 486 516 691 770 795 835 865 930 1244 1397 1407 1751 2216 2236 2955 3026 3069", "to_the_nearest_spectators_Å": ["H6–F(l) 2.43", "H3–F(l) 2.58", "Si5–F(l) 3.09"], "structure_Å": "C1 0.00 0.00 1.92; H2 0.21 -0.35 2.95; H3 -1.06 0.25 1.86; H4 0.22 -0.83 1.24; Si5 1.08 1.48 1.61; H6 2.51 1.26 1.94; H7 1.14 1.83 0.06; H8 0.57 2.73 2.24; Rh(s) 0.76 2.42 -1.67; F(l) 4.64 1.55 0.79; F(l) -2.74 -1.23 0.58; F(l) 2.43 -0.87 0.14"}, "notes": ["SiH3CH3* is bound differently on the clean face (Si to 1 Rh; H to 1 Rh), so the two faces' values are of unlike states."], "notes_on_the_results": {"doubts": ["SiH3CH3*, with the layer, moves an atom of the slab by about 1.73 Å, so it doesn't simply lie on the face as that was cut."]}, "run_times": ["a search for a fragment's layers with the learned potential PET-MAD (128 atoms): 7,575 s on 16 vCPUs (AMD EPYC).", "anneals by molecular dynamics, and relaxations with a learned potential, and not DFT (112 atoms): 118 s on one shared H100.", "relaxations with a learned potential, and not DFT, 2 runs (112 to 120 atoms): 3 to 5 s each on one shared H100.", "rev-vdW-DF2 relaxation of a slab in our DFT code, 12 runs (112 to 120 atoms): 119 to 676 s each on 16 vCPUs (AMD EPYC, Intel Xeon).", "rev-vdW-DF2 single point on a slab in our DFT code, with a search for lower electronic states, 6 runs (112 to 120 atoms): 35 to 726 s each on 16 vCPUs (AMD EPYC, Intel Xeon).", "a search for a fragment's poses with the learned potential PET-MAD (104 atoms): 218 s on 16 vCPUs (AMD EPYC).", "a search for a fragment's poses among spectators with the learned potential PET-MAD (120 atoms): 1,351 s on 16 vCPUs (Intel Xeon).", "r²SCAN+rVV10 single point on a slab in our DFT code, with a search for lower electronic states, 3 runs (112 to 120 atoms): 165 to 649 s each on 16 vCPUs (AMD EPYC, Intel Xeon).", "optB88-vdW single point on a slab in our DFT code, with a search for lower electronic states, 3 runs (112 to 120 atoms): 106 to 150 s each on 16 vCPUs (Intel Xeon).", "RPBE single point on a slab in our DFT code, with a search for lower electronic states, 3 runs (112 to 120 atoms): 29 to 133 s each on 16 vCPUs (AMD EPYC, Intel Xeon).", "rev-vdW-DF2 force constants of an adsorbate by finite differences in our DFT code, 2 runs (120 atoms): 836 to 2,018 s each on 16 vCPUs (Intel Xeon)."]}